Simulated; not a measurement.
{"formula": "CaNiSnO(PO4)2", "space_group": "Pnma", "property": "refractive index and optical absorption", "method": {"name": "r²SCAN+U by independent particles, moved to HSE06's gap, without excitons, local fields, phonons or spin–orbit coupling", "program": "dft", "known_error": "We have no test on magnets, and in our tests on 54 other crystals with direct gaps over 1.2 eV, it missed the refractive index measured below the gap by 3% on average."}, "notes": ["In a magnet one shift for all transitions is crude, and those within an ion's own shell, which colour many such crystals, are missing.", "The onsets share the error of HSE06's gap. In our tests on 44 magnetic insulators of 3d metals, HSE06 missed the measured gap, mostly an edge of absorption, by 0.7 eV on average, and was usually too wide.", "The remaining notes are on the crystal's structure and ground state.", "In our tests on oxides of divalent Mn or Ni, the gap in r²SCAN with a U was mostly too narrow, by up to 1.8 eV.", "r²SCAN+U can choose the wrong magnetic order, or give one to a crystal that really has none."], "values": {"refractive_index_at_long_wavelengths": 1.7, "electronic_permittivity": 2.88, "refractive_index_at_589_nm": 1.71, "refractive_index_at_589_nm_by_polarisation": {"along a": 1.72, "along b": 1.72, "along c": 1.7}, "birefringence_at_long_wavelengths": 0.028, "birefringence_at_589_nm": 0.029, "abbe_number": 55, "onset_of_direct_absorption_at_1_per_μm_eV": 5.13, "onset_above_band_gap_eV": 0.61, "onset_of_direct_absorption_at_10_per_μm_eV": 6.26, "direct_absorption_at_589_nm_per_μm": 0, "efficiency_of_an_ideal_solar_cell_0.5_μm_thick_by_direct_absorption_percent": 0.0}, "structure": {"cell": {"a": 14.222, "b": 6.545, "c": 7.563}, "sites": [["Ca", "4c", 0.2079, 0.25, 0.0877], ["Ni", "4a", 0, 0, 0], ["Sn", "4c", 0.1194, 0.25, 0.6516], ["P", "4c", 0.313, 0.25, 0.6188], ["P", "4c", 0.4316, 0.25, 0.1449], ["O", "4c", 0.0015, 0.25, 0.5076], ["O", "4c", 0.0636, 0.25, 0.8851], ["O", "4c", 0.2328, 0.25, 0.4726], ["O", "4c", 0.2517, 0.25, 0.7899], ["O", "4c", 0.4814, 0.25, 0.3223], ["O", "8d", 0.1294, 0.5553, 0.1098], ["O", "8d", 0.1365, 0.5662, 0.6272]], "relaxed_in": "r²SCAN+U (U = 2.4 eV on Ni)", "starting_structure": "a calculated one from the Materials Project"}, "ground_state": {"method": "r²SCAN+U", "program": "dft", "energy_above_hull_meV_per_atom": 30, "magnetic_order": "antiferromagnetic"}, "notes_on_the_results": {"notes": ["Every transition is moved up by 1.00 eV, which makes the least direct gap 4.52 eV, as in HSE06. That is also its band gap.", "The transition across r²SCAN+U's least direct gap, at Γ, is forbidden or nearly so: its Kane energy 2|p|²/m is under 0.01 eV. The first transition at that point whose mean Kane energy is 1 eV or more lies 2.12 eV higher.", "Direct absorption that is under 1 per μm, but can still matter in a thick piece, begins at the least direct gap of 4.52 eV.", "Some polarisation reaches 1 per μm at 5.05 eV, and at 5.39 eV all of them do, a spread of 0.35 eV. By axis, it is first reached at 5.39 eV along a, 5.05 eV along b and 5.20 eV along c."]}, "run_times": {"this_property": ["HSE06 single point with band energies (56 atoms, 8 k-points, bands at 4 k-points, spin-polarised): 83 s on 32 vCPUs (AMD EPYC).", "r²SCAN+U single point with independent-particle optics (56 atoms, 60 k-points, 30-point k-mesh for the optics, 408 bands, k·p interpolation between the k-points, spin-polarised): 3.0 min on 16 vCPUs (AMD EPYC).", "r²SCAN+U single point with independent-particle optics (56 atoms, 60 k-points, 1 k-point for the optics, 132 empty bands, spin-polarised): 2.7 min on 16 vCPUs (AMD EPYC).", "Together these used 2.3 vCPU-hours."]}}